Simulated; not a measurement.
{"material": "amorphous Sb₂₀Ge₁₈Se₆₂", "nominal_atomic_percent": {"Ge": 18.0, "Sb": 20.0, "Se": 62.0}, "how_its_cells_were_made": "A learned potential (a NEP) cooled 6 melts of about 100 atoms (starting temperature 1200 K) at 0.7 K/ps, under 0.3 GPa, and another, PET-MAD, annealed them. VASP, in r²SCAN+rVV10 without spin, then relaxed each glass's atoms and volume at 0 K. The melts were cooled under a load, which was chosen to bring six trial glasses near their measured densities. So fast a quench leaves more disorder than a real glass has, and the composition may really crystallise or unmix.", "cell": "Number 2 of 6. One cell's values scatter about the glass's.", "atoms_in_the_cell": {"Ge": 18, "Sb": 20, "Se": 62}, "structure": {"method": "A learned potential's quench, last relaxed in r²SCAN+rVV10 by our DFT code.", "cubic_cell_side_angstrom": 14.473, "positions_angstrom": {"Ge": [[12.74, 2.18, 8.02], [4.55, 13.24, 2.22], [11.08, 14.01, 2.14], [3.94, 3.41, 2.6], [1.38, 8.1, 14.06], [3.17, 5.13, 10.49], [1.79, 8.88, 5.62], [9.6, 10.24, 10.29], [9.31, 4.51, 12.61], [7.39, 4.0, 3.59], [13.29, 6.76, 1.07], [8.53, 6.84, 5.42], [12.53, 1.11, 5.12], [1.87, 7.54, 8.98], [5.37, 13.86, 9.43], [12.8, 0.55, 13.78], [10.02, 10.03, 6.65], [13.09, 8.43, 7.66]], "Sb": [[11.42, 3.24, 0.99], [12.3, 10.23, 0.93], [1.35, 0.48, 10.69], [1.37, 5.63, 3.46], [7.54, 0.56, 4.11], [11.59, 6.5, 10.46], [4.44, 12.28, 6.58], [9.27, 3.37, 7.04], [9.01, 1.03, 10.31], [12.64, 12.4, 11.49], [9.23, 8.67, 13.44], [4.83, 6.14, 5.41], [0.37, 12.71, 6.03], [5.13, 2.74, 11.89], [6.49, 11.05, 0.14], [2.1, 10.91, 11.2], [5.74, 4.45, 14.28], [2.36, 14.32, 14.31], [4.02, 7.93, 0.39], [9.18, 10.93, 3.28]], "Se": [[6.19, 14.09, 7.22], [14.35, 8.61, 9.66], [0.53, 10.19, 13.16], [2.78, 3.88, 4.8], [6.67, 2.97, 5.54], [10.76, 1.58, 3.64], [2.24, 12.77, 1.86], [0.55, 1.85, 8.56], [8.61, 13.3, 2.14], [5.41, 4.54, 10.04], [10.4, 12.44, 9.97], [5.57, 5.45, 2.9], [13.94, 13.04, 14.2], [10.19, 11.07, 14.12], [13.8, 2.31, 0.52], [3.25, 13.01, 12.21], [2.54, 3.64, 12.19], [9.34, 5.29, 3.79], [9.08, 11.96, 5.67], [11.08, 3.35, 9.25], [2.42, 4.92, 1.24], [5.04, 0.01, 0.28], [11.61, 4.29, 13.03], [14.23, 6.42, 13.39], [1.77, 5.23, 8.51], [8.21, 5.73, 7.49], [4.52, 11.67, 9.19], [4.93, 0.07, 4.14], [3.69, 1.12, 9.51], [11.49, 9.06, 11.18], [3.1, 7.49, 10.99], [0.38, 12.51, 9.8], [8.13, 2.46, 12.34], [7.01, 13.9, 11.11], [10.51, 0.69, 14.38], [3.14, 8.96, 7.55], [13.09, 3.29, 5.94], [5.19, 6.61, 13.02], [2.5, 13.99, 6.66], [12.22, 10.6, 7.35], [14.24, 14.34, 4.06], [5.62, 11.17, 2.6], [14.37, 7.48, 5.87], [12.62, 0.56, 11.37], [3.25, 7.78, 4.01], [4.24, 10.16, 13.6], [7.7, 9.91, 11.67], [13.04, 4.98, 2.58], [11.78, 11.14, 3.32], [7.68, 2.22, 2.07], [7.41, 8.76, 0.87], [11.46, 6.76, 7.87], [8.25, 5.21, 0.12], [1.53, 10.91, 4.45], [7.55, 2.25, 8.61], [11.2, 7.85, 1.31], [10.34, 8.35, 4.99], [9.04, 6.02, 10.79], [6.62, 8.14, 5.08], [0.44, 8.32, 1.88], [11.74, 0.16, 7.17], [8.55, 9.36, 8.37]]}}, "density": {"method": "The volume that VASP's r²SCAN+rVV10 gave after the learned potential's quench.", "known_error": "It was about 4% under the measured density in 32 chalcogenide glasses and films.", "g_per_cm3": 4.73}, "thermal_conductivity": {"method": "Calculated by the harmonic theory of Allen and Feldman, in r²SCAN+rVV10 without spin, by our plane-wave PAW DFT code. That relaxed the cell's atoms again at its volume, to 0.003 eV/Å, and found its force constants by perturbation theory, at 300 eV and Γ. They were interpolated to 4×4×4 wavevectors, with the long-ranged forces of the Born charges. A mode's diffusivity sums its couplings to the others by the heat flux, and we gave that sum's delta function a Gaussian's standard deviation of 0.37 meV, which is four spacings of the lower half of the modes. The modes have Bose–Einstein statistics, and the structure is frozen at every temperature. Anharmonicity, the long free paths of sound waves, any electrons' heat and a film's interfaces are left out.", "known_error": "It usually reads low, and it failed its check on changes. For about 35 chalcogenide glasses and films at room temperature, it gave a median of about 0.75 of the measured value, and 0.6 to 1.15 for eight in ten. Most bulk selenides read about 0.7, as did Ge₂Sb₂Te₅, the best-measured film, while one laboratory's films and two Te-rich glasses mostly read high. It followed the changes among bulk Ge–Ga–Se glasses, but among like tellurides it did worse than assuming none. Other temperatures are unchecked, and many such glasses soften or crystallise below 600 K.", "at_300_k_w_per_m_k": 0.156, "along_x_y_and_z_at_300_k_w_per_m_k": [0.169, 0.151, 0.149], "by_temperature_w_per_m_k": {"100 K": 0.14, "150 K": 0.149, "200 K": 0.153, "250 K": 0.155, "300 K": 0.156, "400 K": 0.157, "500 K": 0.158, "600 K": 0.158}}, "dielectric_response": {"method": "Perturbation theory in r²SCAN+rVV10 by our DFT code, on one shifted k-point, with the ions' part from the harmonic modes at Γ. One soft mode can dominate that part in a cell.", "known_error": "These weren't checked against measurements, and defect levels in a quenched cell's gap can inflate them. In 99 chalcogenide cells the electronic constant was a median 6% above that of a method in VASP, and the static one 9%.", "electronic_dielectric_constant": 8.34, "static_dielectric_constant": 17.2, "mean_born_charges_e": {"Ge": 2.52, "Sb": 3.0, "Se": -1.7}}, "run_times": ["r²SCAN+rVV10 relaxation, perturbation theory with a field and Allen–Feldman sums in our DFT code (100 atoms): 1,103 s on 16 vCPUs (AMD EPYC)."]}